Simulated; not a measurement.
{"formula": "K2AlF5", "space_group": "P4/mmm", "property": "dielectric response", "method": {"name": "r²SCAN perturbation theory, at 0 K", "program": "dft", "known_error": "In our tests against measurements, in r²SCAN, electronic permittivities of main-group and closed-shell compounds were typically 4% too high (65 crystals), and static ones under 20 were 4% off (85, mostly measured at room temperature)."}, "notes": ["The indices and the reflectance, at normal incidence, hold well below the gap and above the vibrations, and the polarisability is by Clausius and Mossotti's relation. A single permittivity is a mean over directions, and the single index and the reflectance follow from the mean electronic permittivity. The principal indices are listed lowest first, and the birefringence is their spread.", "Tensors have x along a and y in the plane of a and b, and a Born tensor is that of the atom at its site's listed position, with a row for each direction of the field. An element's sites are numbered in the structure's order.", "The listed frequencies are harmonic, at Γ and transverse, with each degenerate set given once. Stability away from Γ wasn't calculated.", "The remaining notes are on the crystal's structure and ground state.", "A real form can lie above another if it is made at high pressure or temperature. DFT can also misrank two forms, as r²SCAN puts rutile above anatase, and hcp Co above bcc.", "The gap of a halide in r²SCAN is typically 25 to 35% too narrow, by our tests."], "caution": "The crystal's structure or ground state is in some doubt; see the notes after the results.", "values": {"static_permittivity": 5.2, "electronic_permittivity": 1.81, "ionic_permittivity": 3.39, "refractive_index": 1.34, "principal_refractive_indices": [1.337, 1.337, 1.36], "birefringence": 0.023, "reflectance_below_the_gap": 0.022, "electronic_polarisability_Å3_per_formula_unit": 6.51, "static_permittivity_tensor": [[4.73, 0, 0], [0, 4.73, 0], [0, 0, 6.14]], "electronic_permittivity_tensor": [[1.79, 0, 0], [0, 1.79, 0], [0, 0, 1.85]], "born_charges_e": [{"site": "K", "mean": 1.15, "tensor": [[0.92, 0, 0], [0, 1.32, 0], [0, 0, 1.21]]}, {"site": "Al", "mean": 2.68, "tensor": [[2.54, 0, 0], [0, 2.54, 0], [0, 0, 2.96]]}, {"site": "F1", "mean": -1.04, "tensor": [[-0.74, 0, 0], [0, -0.74, 0], [0, 0, -1.65]]}, {"site": "F2", "mean": -0.98, "tensor": [[-1.01, -0.06, 0], [-0.06, -1.01, 0], [0, 0, -0.93]]}], "infrared_active_frequencies_cm-1": [99, 134, 159, 237, 343, 388, 579, 638], "permittivity_that_each_adds": [0.51, 0.95, 1.07, 0.07, 0.4, 0.09, 0.09, 0.22], "other_optical_frequencies_cm-1": [101, 103, 194, 225, 360, 401, 526], "highest_polar_longitudinal_frequency_cm-1": 702}, "structure": {"cell": {"a": 5.901, "c": 3.69}, "sites": [["K", "2e", 0, 0.5, 0.5], ["Al", "1a", 0, 0, 0], ["F", "1b", 0, 0, 0.5], ["F", "4j", 0.2142, 0.2142, 0]], "relaxed_in": "r²SCAN", "starting_structure": "a measured one from the Crystallography Open Database"}, "ground_state": {"method": "r²SCAN", "program": "dft", "energy_above_hull_meV_per_atom": 10, "magnetic_order": "none"}, "notes_on_the_results": {"notes": ["Of the 3.39 that the ions add to the mean permittivity, 1.07 comes from the vibration at 159 cm⁻¹ (kinetic energy 76% K and 22% F), 0.95 from that at 134 cm⁻¹ (61% K and 31% F) and 0.51 from that at 99 cm⁻¹ (82% K and 12% F). The polar vibrations' mean frequency, weighted by what each adds and taken over inverse squares, is 149 cm⁻¹.", "The lowest optical vibration's kinetic energy is 82% K and 12% F, and the highest one's 62% Al and 38% F.", "The structure's symmetry forbids piezoelectricity.", "The remaining notes are on the crystal's structure and ground state.", "The crystal lies 10 meV per atom above another structure of this formula, one built by analogy with a form of K₂FeF₅, in space group Pnma."]}, "run_times": {"this_property": ["r²SCAN DFPT Γ-point phonons, permittivity and Born charges with their ground state (8 atoms, 72 k-points, further k-points of its own for the field's response): 46 s on 4 vCPUs (Intel Xeon)."]}}